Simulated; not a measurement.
{"material": "amorphous Si₆₄Zn₂₃Zr₁₃ oxide", "family": "silicate glasses and oxynitrides", "design": {"base": "Si", "second": "Zr", "second_percent": 13, "third": "Zn", "third_percent": 23, "fourth": null, "fourth_percent": 0, "nitrogen": 0}, "nominal_atomic_percent": {"O": 63.9, "Si": 23.1, "Zn": 8.3, "Zr": 4.69}, "method": "The learned potential PET-MAD-S 1.6 cooled 6 melts of about 100 atoms (starting temperature 3900 to 4400 K) at 85 to 96 K/ps, with its pressure corrected to DFT's, to 45% of their starting temperature, and then to 300 K in a few ps. r²SCAN+rVV10 then relaxed each glass's atoms and volume at 0 K. Springs kept the hot anions from pairing. So fast a quench leaves more disorder than a real glass has, and the composition may really crystallise or unmix. VASP then calculated the cells in r²SCAN+rVV10 at one k-point, without spin. A cell counts as relaxed if no force is over 0.15 eV/Å. A learned potential proposes how the ions follow a strain or a field, and directions in which it slides are pinned. That can leave one cell's modulus a fifth too high. The moduli are Voigt's averages, an upper bound. Neighbours are counted within 1.32 times the cation's usual distance to its three nearest anions, and their means are over the cations. The mean bond length averages each kind of bond's median. The formation energy is from the elements' crystals and molecules, whose runs had their own cutoff and k-meshes, with no correction. The electrons' responses are plain r²SCAN's. The spectrum is of independent electrons on a finer mesh, with the empty bands raised by HSE06's shift. Tauc's line is fitted where α is 30,000 to 200,000 per cm, and no gap is given where it ends well below the cells' lowest transitions. The index is at 633 nm, from ε∞ in a finite field, with that spectrum's dispersion.", "check_against_measurements": {"summary": "Against measurements on dense films and bulk glasses of oxides and oxynitrides, this method's mean error, and its root-mean-square error in a change, were: density 1% low and 5% (45 cases); Young's modulus 18% low and 21% (29 cases); index 1% high and 3% (34 cases); dielectric constant κ 3% low and 37% (76 cases); Tauc gap 13% low and 23% (31 cases, and 1 with no value). Over amorphous materials of all sorts, they were 1% high and 2% for 50 bond lengths, and 1% high and 13% for 53 coordination numbers. No formation energy or thermal conductivity was compared.", "properties": {"density": {"bar": "met", "least_change_taken_as_resolved": "12%"}, "Young's modulus": {"bar": "missed, with an error in a change of 21% (23% among films), against a bar of 11% and 64% for predicting no change", "least_change_taken_as_resolved": "26%"}, "refractive index": {"bar": "missed, with an error in a change of 4.1% among films, against a bar of 3.5% and 19% for predicting no change", "least_change_taken_as_resolved": "7%"}, "dielectric constant κ": {"bar": "missed, with an error in a change of 37% (45% among films), against a bar of 15% and 90% for predicting no change", "least_change_taken_as_resolved": "45%"}, "Tauc gap": {"bar": "missed, with an error in a change of 23%, against a bar of 9% and 39% for predicting no change", "least_change_taken_as_resolved": "26%"}, "mean bond length": {"bar": "missed, with an error in a change of 2.7% among films, against a bar of 2% and 22% for predicting no change", "least_change_taken_as_resolved": "4%"}, "mean coordination number": {"bar": "missed, with an error in a change of 13% (15% among films), against a bar of 10% and 69% for predicting no change", "least_change_taken_as_resolved": "17%"}}}, "density_g_per_cm3": {"mean": 3.184, "standard_error": 0.036, "cells": 6}, "youngs_modulus_gpa": {"mean": 69.663, "standard_error": 2.611, "cells": 6}, "refractive_index": {"mean": 1.642, "standard_error": 0.007, "cells": 4}, "static_dielectric_constant": {"mean": 6.546, "standard_error": 0.259, "cells": 4}, "tauc_gap_ev": {"mean": 5.629, "standard_error": 0.102, "cells": 4}, "mean_coordination": {"mean": 4.222, "standard_error": 0.02, "cells": 6}, "mean_bond_length_angstrom": {"mean": 1.78, "standard_error": 0.003, "cells": 6}, "formation_energy_ev_per_atom": {"mean": -2.793, "standard_error": 0.012, "cells": 6}, "reuss_lower_bound_on_youngs_modulus_gpa": 62.304, "neighbours": {"O": {"Si": {"number": 1.45, "median_distance_angstrom": 1.623}, "Zn": {"number": 0.537, "median_distance_angstrom": 1.982}, "Zr": {"number": 0.401, "median_distance_angstrom": 2.081}}, "Si": {"O": {"number": 4.014, "median_distance_angstrom": 1.623}}, "Zn": {"O": {"number": 4.1, "median_distance_angstrom": 1.982}}, "Zr": {"O": {"number": 5.464, "median_distance_angstrom": 2.081}}}, "spectrum": {"note": "Near and below the gap it includes the defect states that so fast a quench leaves.", "photon_energy_ev": [4.6, 5.1, 5.6, 6.1, 6.6, 7.1, 7.6, 8.1, 8.6], "epsilon_2": [0.0, 0.004, 0.038, 0.131, 0.37, 0.769, 1.336, 1.519, 1.539]}, "notes_on_the_results": {"remarks": ["HSE06's highest filled and lowest empty levels at Γ, which may be a defect's, lie 5.33, 5.35, 4.95, 5.12 eV apart in the cells. It puts the six levels on each side of the gap 1.29 eV further apart, on average, than r²SCAN does.", "Tauc's line is fitted to the cells' mean r²SCAN spectrum of independent electrons, raised by that much, where α is 30,000 to 200,000 cm⁻¹. α first reaches 10,000 cm⁻¹ at 5.85 eV and 100,000 cm⁻¹ at 6.85 eV.", "The cells' own indices are 1.650, 1.651, 1.646, 1.621, and those cells' mean density is 3.203 g/cm³."]}, "run_times": ["melt and quench on the learned potential PET-MAD-S 1.6 (with VASP's single points, to correct its pressure), 6 runs (99 to 100 atoms): 3,002 to 3,280 s each on 4 vCPUs (Intel Xeon).", "r²SCAN+rVV10 relaxation in VASP, 6 runs (99 to 100 atoms): 469 to 2,250 s each on 16 vCPUs (AMD EPYC, Intel Xeon).", "r²SCAN response to a field in VASP, 4 runs (99 to 100 atoms): 1,294 to 2,435 s each on 16 vCPUs (AMD EPYC).", "r²SCAN response to a field in VASP (again, by damped steps, as the Born charges had missed their sum rule) (100 atoms): 3,309 s on 16 vCPUs (AMD EPYC).", "r²SCAN+rVV10 force constants in VASP, 4 runs (99 to 100 atoms): 904 to 1,300 s each on 16 vCPUs (Intel Xeon).", "r²SCAN+rVV10 elastic constants in VASP, 6 runs (99 to 100 atoms): 1,569 to 3,018 s each on 16 vCPUs (AMD EPYC, Intel Xeon).", "HSE06 levels in VASP, 4 runs (99 to 100 atoms): 200 to 305 s each on 16 vCPUs (AMD EPYC, Intel Xeon).", "r²SCAN optical spectrum in VASP, 4 runs (99 to 100 atoms): 519 to 881 s each on 16 vCPUs (AMD EPYC)."]}